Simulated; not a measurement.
{"formula": "Mn2Pd6Cu", "space_group": "P4_2/mnm", "property": "altermagnetism and spin splitting", "method": {"name": "r²SCAN", "program": "The DFT code and BoltzTraP2 26.3.1", "known_error": "Its classing of a given order agreed with a second analysis for all 137 antiferromagnets in our tests, and r²SCAN overstated the largest splitting by 40% in the one metal that we set against photoemission (Yang et al., arXiv:2405.12575)."}, "notes": ["These values belong to the calculated collinear order, which may well not be the real one, and another order would have others.", "The remaining notes are on the crystal's structure and ground state.", "A non-collinear magnetic order, of which none was calculated, may be lower.", "r²SCAN can give a metal moments that are too large, or that the real one lacks, and can choose the wrong order."], "values": {"is_altermagnet": true, "largest_spin_moment_within_a_sphere_μB": 4.14, "wave_type": "d", "mean_splitting_in_the_top_1_eV_of_filled_states_eV": 0.03, "mean_splitting_in_the_bottom_1_eV_of_empty_states_eV": 0.065, "largest_splitting_in_those_filled_states_eV": 0.403, "largest_spin_polarisation_of_a_current_percent": 10, "is_clearly_below_other_sorts_of_order": false, "best_other_order_less_best_altermagnet_meV_per_magnetic_atom": 3.4}, "structure": {"cell": {"a": 8.086, "c": 3.992}, "sites": [["Mn", "4f", 0.3182, 0.3182, 0], ["Pd", "4g", 0.3539, 0.6461, 0], ["Pd", "8i", 0.0121, 0.6728, 0], ["Cu", "2a", 0, 0, 0]], "relaxed_in": "r²SCAN", "starting_structure": "a calculated one from the Alexandria database"}, "ground_state": {"method": "r²SCAN", "program": "dft", "energy_above_hull_meV_per_atom": 3, "magnetic_order": "antiferromagnetic"}, "notes_on_the_results": {"notes": ["In the calculated order, spins are parallel out to 4.16 Å, and opposed in all of the Mn–Mn pairs at 4.64 Å and in none at 5.76 Å. The real crystal's pattern can be another.", "It is an altermagnet, of d-wave type. No translation or inversion takes one spin's atoms to the other's, but a fourfold screw rotation does. So the two spins' bands are split, with a sign that changes across two surfaces through Γ. Of the orders that were searched, the best that isn't an altermagnet lies within 4 meV per Mn of it, which is too close to rank. That compares the best order of each sort on the structure and k-points of the search's rougher runs, and so leaves out what each gains by relaxing. An order that alternates from cell to cell is no altermagnet. For each of the 5 distinct ways to double the cell, the one that is most like this order was also run, with no atom moved from this order's own relaxed structure. The lowest of those, which alternates across the (100) planes, lies 8.8 meV per Mn higher. The energy that is given for the best other order counts the lowest of the doubled cells too.", "The splittings leave out spin–orbit coupling, and are between each band and the same band of the other spin at its k-point. A mean splitting is over a mesh of 251 k-points that is skewed to keep off the planes where symmetry allows no splitting. The largest splitting found in the top 1 eV of the filled states is 0.40 eV, between −0.32 and +0.09 eV from the Fermi level, at a point near k = (0.17, 0.17, 0.27). Bands are paired in order of energy, which understates a splitting where they cross. By BoltzTraP2, at 300 K and with one relaxation time for both spins, a current is polarised by up to 10%, one way along [1 1 0] and the other way along [1 −1 0]. Here k is in the reciprocal axes of the conventional cell."]}, "run_times": {"this_property": ["r²SCAN single point with band energies (18 atoms, 350 k-points, bands at 125 k-points, spin-polarised): 50 s on 16 vCPUs (AMD EPYC).", "BoltzTraP2, band interpolation and Boltzmann transport for one spin (18 atoms, 12 bands, 150 irreducible k-points): 3 s on 16 vCPUs (AMD EPYC).", "r²SCAN single point, 6 runs (spin-polarised): from 18 s (18 atoms, 192 k-points) to 2.8 min (36 atoms, 96 k-points) on 16 vCPUs, summing to 6.5 min.", "Together these used 2.0 vCPU-hours."]}}